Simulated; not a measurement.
{"formula": "La2NiRh4P3", "space_group": "P-4m2", "property": "plasma frequency and Fermi velocity", "method": {"name": "r²SCAN", "program": "The DFT code and BoltzTraP2 26.3.1", "known_error": "In our tests on 28 metals, its plasma frequencies missed the measured ones by 13% in the median and were mostly too high, most of all in the magnets Fe and FeSn, at 1.7 and 2.6 times the measured."}, "notes": ["BoltzTraP2 interpolated the bands from 126 irreducible k-points. The sums over the Fermi surface are at 300 K, without spin–orbit coupling. The plasma frequency is Drude's, unscreened. All electrons are taken to have one mean free path λ, which isn't calculated. Correlations that make electrons heavier are left out.", "These are the figures of the magnetic order that is given, and can change much with that order.", "The remaining notes are on the crystal's structure and ground state.", "r²SCAN can give a metal moments that are too large, or that the real one lacks, and can choose the wrong order."], "caution": "The crystal's structure or ground state is in some doubt; see the notes after the results.", "values": {"plasma_frequency_eV": 2.52, "rms_fermi_velocity_1e5_m_per_s": 2.53, "resistivity_times_mean_free_path_1e-16_ohm_m2": 22.4, "lowest_plasma_frequency_eV": 1.82, "highest_plasma_frequency_eV": 2.81, "resistivity_times_mean_free_path_along_best_axis_1e-16_ohm_m2": 18.7, "resistivity_times_mean_free_path_along_worst_axis_1e-16_ohm_m2": 37.3, "spin_polarisation_of_current_percent": 26}, "structure": {"cell": {"a": 4.15, "c": 9.771}, "sites": [["La", "2g", 0, 0.5, 0.2415], ["Ni", "1a", 0, 0, 0], ["Rh", "1c", 0.5, 0.5, 0.5], ["Rh", "1d", 0, 0, 0.5], ["Rh", "2g", 0, 0.5, 0.8756], ["P", "1b", 0.5, 0.5, 0], ["P", "2g", 0, 0.5, 0.6353]], "relaxed_in": "r²SCAN", "starting_structure": "a calculated one from the Alexandria database"}, "ground_state": {"method": "r²SCAN", "program": "dft", "energy_above_hull_meV_per_atom": 66, "magnetic_order": "ferromagnetic", "kind_of_order_is_decided_in_this_method": false}, "notes_on_the_results": {"notes": ["The plasma frequency is 2.81 eV in the ab plane and 1.82 along c, with a root mean square of 2.52.", "The resistivity times λ is 18.7 × 10⁻¹⁶ Ω m² in the ab plane and 37.3 along c, with a harmonic mean of 22.4.", "The mean plasma frequency is 2.00 eV for the majority spin and 1.53 eV for the minority spin, which add in squares. In these sums the two spins have 0.20 and 0.43 states per eV and atom, with root-mean-square velocities of 3.56 and 1.87 × 10⁵ m/s. With one relaxation time, the current's spin polarisation is 26%, in favour of the majority spin.", "The remaining notes are on the crystal's structure and ground state.", "The magnetic order is undecided, since the lowest states are too close to rank with confidence."]}, "run_times": {"this_property": ["r²SCAN single point with band energies, 3 runs (10 atoms, 864 k-points, spin-polarised): from 24 s (bands at 56 k-points) to 54 s (bands at 320 k-points) on 16 vCPUs (AMD EPYC), summing to 2.0 min.", "BoltzTraP2, band interpolation and Boltzmann transport, 2 runs (10 atoms, 15 bands): 4 s (56 irreducible k-points) and 5 s (126 irreducible k-points) on 4 vCPUs (AMD EPYC).", "Together these used 32 vCPU-minutes."]}}